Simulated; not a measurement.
{"formula": "Na3ScAs2Se6", "space_group": "C2/m", "property": "spin–orbit splittings at the band edges", "method": {"name": "r²SCAN with spin–orbit coupling", "program": "dft", "known_error": "In our tests on 11 semiconductors with no atom heavier than tellurium, r²SCAN's split-off energies were typically 5% under the measured ones (in Carrier and Wei, arXiv:cond-mat/0403409), while its gaps are usually too narrow, and its spin splittings have had only one test against measurement (Sakano et al., arXiv:1205.3005)."}, "notes": ["The bands, and so the gap, were made self-consistent with spin–orbit coupling, with no atom moved.", "The crystal has an inversion, which with time reversal keeps every level twofold, so no band's spins are split.", "Coordinates of k are in the reciprocal axes of the conventional cell.", "The remaining notes are on the crystal's structure and ground state.", "The gap in r²SCAN is typically 20 to 30% too narrow, by our tests."], "values": {"r²SCAN_gap_without_the_coupling_eV": 1.76, "r²SCAN_gap_with_the_coupling_eV": 1.73, "valence_top_at": "zone-boundary point k = (0, 1, 0)", "conduction_bottom_at": "zone-boundary point k = (0, 0, 0.5)", "valence_spin_splitting_meV": 0, "valence_spin_splitting_coefficient_α_eV_Å": 0, "conduction_spin_splitting_meV": 0, "conduction_spin_splitting_coefficient_α_eV_Å": 0}, "structure": {"cell": {"a": 6.809, "b": 11.799, "c": 7.251, "beta": 108.24}, "sites": [["Na", "2a", 0, 0, 0], ["Na", "4g", 0, 0.3307, 0], ["Sc", "2d", 0, 0.5, 0.5], ["As", "4h", 0, 0.1667, 0.5], ["Se", "4i", 0.2384, 0, 0.7182], ["Se", "8j", 0.2394, 0.3327, 0.7165]], "relaxed_in": "r²SCAN", "starting_structure": "a calculated one from the Alexandria database"}, "ground_state": {"method": "r²SCAN", "program": "dft", "energy_above_hull_meV_per_atom": 54, "magnetic_order": "none"}, "notes_on_the_results": {"notes": ["Without the coupling, neither edge is a threefold level that lies clear of the other bands, so no split-off energy is given."]}, "run_times": {"this_property": ["r²SCAN+SOC single point with band energies (12 atoms, 36 k-points, with a search for the band edges over many further k-points): 17 s on 16 vCPUs (Intel Xeon)."]}}